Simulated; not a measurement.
{"formula": "Li3SrOsN3", "space_group": "R-3", "property": "Bader charges", "method": {"name": "r²SCAN, with Bader's analysis of the density", "program": "our DFT code", "known_error": "In our tests on over 100 crystals, our DFT code's and VASP's mean charges of an element differed by 0.01 e in the median, and by about 0.3 e at most, in perchlorates, where our DFT code's match a calculation with all the electrons."}, "notes": ["A Bader charge is not an oxidation state: in a salt it's usually smaller, and in an alloy it also counts how the atoms share the space.", "Our own script averages the atoms' charges, and gives any maximum of the density on a bond between two like atoms of a non-metal or metalloid to those atoms.", "The values leave out spin–orbit coupling.", "The remaining notes are on the crystal's structure and ground state.", "The magnetic orders were compared without spin–orbit coupling, which is strong on Os, and can change which is lowest.", "r²SCAN can choose the wrong magnetic order, or give one to a crystal that really has none."], "caution": "The crystal's structure or ground state is in some doubt; see the notes after the results.", "structure": {"cell": {"a": 5.874, "c": 19.557}, "sites": [["Li", "18f", 0.0246, 0.3934, 0.3686], ["Sr", "6c", 0, 0, 0.1624], ["Os", "6c", 0, 0, 0.4387], ["N", "18f", 0.0041, 0.3072, 0.5935]], "relaxed_in": "r²SCAN", "starting_structure": "a calculated one, made by putting other elements into a structure from the Materials Project or the Crystallography Open Database and relaxing it with the learned potential PET-OMat"}, "values": {"mean_charges_e": {"Li": 0.86, "Sr": 1.46, "Os": 0.93, "N": -1.66}, "mean_basin_volumes_Å3": {"Li": 3.1, "Sr": 17.2, "Os": 17.2, "N": 17.9}}, "ground_state": {"method": "r²SCAN", "program": "our DFT code", "energy_above_hull_meV_per_atom": 20, "magnetic_order": "antiferromagnetic"}, "notes_on_the_results": {"notes": ["The remaining notes are on the crystal's structure and ground state.", "Calculated moments can open a gap as narrow as this crystal's in one that is really a metal, as r²SCAN's do in TaSe₂, though a real gap may also be wider."]}, "run_times": {"this_property": ["Our DFT code, r²SCAN single point with Bader charges (32 atoms, 100 k-points, spin-polarised): 1.8 min on 16 vCPUs (Intel Xeon)."]}}